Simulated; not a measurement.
{"formula": "LaPd3", "space_group": "Pm-3m", "property": "surface energy and work function", "of": {"face": "(1 0 0)", "termination": "half a plane of Pd, with LaPd at 2.10 Å beneath it as cut"}, "method": {"name": "r²SCAN on a slab", "program": "dft", "known_error": "In our r²SCAN tests, work functions were 0.2 eV too low on average and up to 0.7 (37 faces of 16 crystals), and five elements' mean surface energies within 21% of measurement; compounds' are untested."}, "notes": ["The surface stress is rough: in our test on one face of a metal, it went from 0.8 to 1.9 N/m with the mesh and the thickness.", "The cut leaves half of one plane on each side, and a face that ends in a whole plane can have very different values.", "The cut breaks 34.0 Pd–Pd (2.97 Å) and 22.7 La–Pd (2.97 Å) bonds per nm², for the two new faces together.", "The slab is bare and stoichiometric. A learned potential (PET-OMat) chose its cut and starting positions, from which r²SCAN relaxed it. A reconstruction may have been missed, and no other thickness was tried."], "caution": "The crystal's structure or ground state is in some doubt; see the notes after the results.", "values": {"surface_energy_J_per_m2": 1.54, "work_function_eV": 4.25, "tensile_surface_stress_averaged_over_directions_N_per_m": 0.2, "outer_atoms_move_out_from_slab_middle_A": {"Pd": -0.32}}, "structure": {"cell": {"a": 4.201}, "sites": [["La", "1a", 0, 0, 0], ["Pd", "3c", 0, 0.5, 0.5]], "relaxed_in": "r²SCAN", "starting_structure": "a measured one from the Crystallography Open Database", "slab": {"atoms": 32, "thickness_A": 16.8, "surface_cell": {"a": 5.94, "b": 5.94, "gamma": 90.0}}}, "ground_state": {"method": "r²SCAN", "program": "dft", "energy_above_hull_meV_per_atom": 0, "magnetic_order": "none"}, "notes_on_the_results": {"notes": ["Another cut of this face gives 1.48 J/m², as the mean of its two sides.", "The remaining notes are on the crystal's structure and ground state.", "Learned potentials relaxed some other structures of this formula and put them higher, and DFT didn't calculate them, so one may still be lower."]}, "run_times": {"this_property": ["The learned potential PET-OMat, first guess at the structure, which DFT may not use (4 atoms): 7 s on 4 vCPUs (AMD EPYC).", "The learned potential PET-OMat, screening and relaxations of candidate slabs, 3 runs (at most 112 atoms): from 26 s (1 face) to 87 s (8 faces) on 16 vCPUs (AMD EPYC), summing to 2.4 min.", "r²SCAN relaxation in a fixed cell, 5 runs (cell with vacuum): from 17 s (24 atoms, 49 k-points, 4 steps) to 49 s (40 atoms, 35 k-points, 4 steps) on 16 vCPUs (AMD EPYC), summing to 2.8 min.", "r²SCAN single point, 4 runs (cell with vacuum): from 18 s (24 atoms, 100 k-points) to 73 s (32 atoms, 100 k-points) on 16 vCPUs (AMD EPYC), summing to 3.5 min.", "r²SCAN single point, 6 runs: from 14 s (4 atoms, 2,704 k-points) to 62 s (8 atoms, 1,540 k-points) on 4 vCPUs (AMD EPYC), summing to 4.0 min.", "Together these used 2.6 vCPU-hours.", "These runs were for 5 cuts of its faces together."]}}